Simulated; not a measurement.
{"formula": "Nb2B3", "space_group": "Cmcm", "property": "dilute substitutional solute", "of": {"solute": "O", "on_the_site_of": "B"}, "method": {"name": "r²SCAN supercell, relaxed in a fixed cell and corrected for its strain", "program": "dft", "known_error": "In pure non-magnetic metals, plain r²SCAN missed 22 measured heats of solution by 0.13 eV on average and up to 0.5, 32 changes of volume by 0.6 Å³ and up to 3.8, with transition metals' the worst, and 18 bindings with a vacancy by 0.07 eV and up to 0.2, and all three heats at saturation were 0.3 to 0.7 eV too high; no compound was checked."}, "notes": ["One atom of O took the place of one of B in a supercell of 90 atoms that repeats every 9.4 Å, and the atoms were relaxed in the fixed cell. Each of three unlike sites was calculated.", "An element's sites are numbered in the order in which the structure lists them."], "values": {"replaces": "B", "site": ["B", "4c", 0, 0.6652, 0.25], "heat_of_solution_from_its_element_eV": -1.14, "chemical_potential_of_the_replaced_atom_for_that_heat_from_its_element_eV": -0.56, "heat_of_solution_at_saturation_eV": 2.73, "change_of_volume_Å3_per_solute_atom": 2.6}, "structure": {"cell": {"a": 3.308, "b": 19.487, "c": 3.128}, "sites": [["Nb", "4c", 0, 0.0689, 0.25], ["Nb", "4c", 0, 0.7975, 0.25], ["B", "4c", 0, 0.3844, 0.25], ["B", "4c", 0, 0.477, 0.25], ["B", "4c", 0, 0.6652, 0.25]], "relaxed_in": "r²SCAN", "starting_structure": "a calculated one from the Materials Project"}, "ground_state": {"method": "r²SCAN", "program": "dft", "energy_above_hull_meV_per_atom": 0, "magnetic_order": "none"}, "notes_on_the_results": {"notes": ["Its heat of solution on B3 is −1.14 eV, counted from O₂ molecules, so dissolving it gives off heat. That is for the growth of the host that favours the solute most, with a chemical potential, counted from the element at 0 K, of −0.56 eV for B, in equilibrium with solid Nb₃B₄ from the Materials Project. The heat would be 0.52 eV on B1 and 0.85 eV on B2. At saturation the heat on B3 is 2.73 eV, with chemical potentials, counted from the elements at 0 K, of −3.86 eV for O and −0.56 eV for B, in equilibrium with solid Nb₃B₄ from the Materials Project and solid B₂O₃ from the Materials Project. The higher the heat at saturation, the less dissolves there. The other elements' sites weren't calculated, and may be cheaper.", "With the O on B3, relaxing moves the nearest atoms: 2 B by 0.11 Å outwards. The O ends 0.86 Å off the site, and as nearest neighbours has 5 Nb at 1.94 to 2.22 Å. By the cell's stress and the host's bulk modulus, each atom of O would swell the crystal by 2.6 Å³, or 26% of a mean atom's volume. This state has no moments, and no run started with one on the solute.", "On B1 the O would change the volume by +4.2 Å³, ends 0.81 Å off the site, and has 1 B at 1.40 Å. On B2 it would change the volume by +5.0 Å³, ends 0.75 Å off the site, and has 1 B at 1.38 Å.", "No site between the atoms was calculated. Each cell was relaxed again after the O had been pushed 0.3 Å off its place, so that no symmetry could hold it. That lowered the cell's energy by 1.31 eV for the lone O on B1 and 0.94 eV for the lone O on B2, and the results above are for those forms. A lower form may still have been missed. Zero-point motion and the entropy of vibrations are left out."]}, "run_times": {"this_property": ["Choice of a supercell: 3 s on 16 vCPUs (AMD EPYC).", "r²SCAN single point, 13 runs: from 18 s (10 atoms, 1,296 k-points) to 3.5 min (90 atoms, 144 k-points) on 16 vCPUs (AMD EPYC), summing to 18 min.", "r²SCAN relaxation in a fixed cell, 11 runs (90 atoms, 16 k-points): from 28 s (4 steps) to 69 s (8 steps) on 16 vCPUs (AMD EPYC), summing to 8.2 min.", "Together these used 6.9 vCPU-hours.", "Its runs, timed or not, include those on the perfect crystal, but not any shared ones behind its elements' energies and its competing phases."]}}